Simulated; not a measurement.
{"formula": "Hf3In5", "space_group": "Cmmm", "property": "Bader charges", "method": {"name": "r²SCAN, with Bader's analysis of the density", "program": "our DFT code", "known_error": "In our tests on over 100 crystals, our DFT code's and VASP's mean charges of an element differed by 0.01 e in the median, and by about 0.3 e at most, in perchlorates, where our DFT code's match a calculation with all the electrons."}, "notes": ["Sites are numbered by element in the order of the structure's list, and are given only where an element's atoms differ by 0.05 e or more.", "A Bader charge is not an oxidation state: in a salt it's usually smaller, and in an alloy it also counts how the atoms share the space.", "Our own script averages the atoms' charges, and gives any maximum of the density on a bond between two like atoms of a non-metal or metalloid to those atoms.", "Electrons between the atoms, as in an electride, count as an atom's unless the density has a maximum there.", "The values leave out spin–orbit coupling."], "values": {"mean_charges_e": {"Hf": 0.88, "In": -0.53}, "charges_of_unlike_sites_e": {"Hf1": 0.73, "Hf2": 0.96, "In1": -0.42, "In2": -0.56, "In3": -0.56}, "mean_basin_volumes_Å3": {"Hf": 18.5, "In": 23.6}}, "structure": {"cell": {"a": 8.777, "b": 9.226, "c": 4.286}, "sites": [["Hf", "2a", 0, 0, 0], ["Hf", "4h", 0.2579, 0, 0.5], ["In", "2b", 0.5, 0, 0], ["In", "4e", 0.25, 0.25, 0], ["In", "4j", 0, 0.2366, 0.5]], "relaxed_in": "r²SCAN", "starting_structure": "a calculated one from the Alexandria database"}, "ground_state": {"method": "r²SCAN", "program": "our DFT code", "energy_above_hull_meV_per_atom": 49, "magnetic_order": "none"}, "run_times": {"this_property": ["Our DFT code, r²SCAN single point with Bader charges (8 atoms, 512 k-points): 38 s on 4 vCPUs (AMD EPYC)."]}}